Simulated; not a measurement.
{"formula": "CaFeNiP2", "space_group": "I-4m2", "property": "magnetic moments under pressure", "method": {"name": "r²SCAN, from cells of slightly less and more volume with the shape and atoms relaxed, at 0 K", "program": "dft", "known_error": "In our tests of r²SCAN on three strongly magnetic metals, the net moment's fall with pressure was within 12% of the measured one in two of them, but three times too small in YFe₂, and in 29 crystals whose d ln m/d ln V was 1 or more, another meta-GGA found no magnetic order in half, and typically differed by a factor of two in the rest."}, "notes": ["The remaining notes are on the crystal's structure and ground state.", "r²SCAN puts the magnetic metals Cr, Fe and Co too low in energy beside many of their compounds, so one that has been made can seem unstable, most of all where that element is among its competing phases.", "r²SCAN can give a metal moments that are too large, or that the real one lacks, and can choose the wrong order."], "caution": "Some of these results are doubtful; see the notes after them.", "structure": {"cell": {"a": 3.878, "c": 9.858}, "sites": [["Ca", "2a", 0, 0, 0], ["Fe", "2c", 0, 0.5, 0.25], ["Ni", "2d", 0, 0.5, 0.75], ["P", "4e", 0, 0, 0.3668]], "relaxed_in": "r²SCAN", "starting_structure": "a calculated one from the Open Quantum Materials Database"}, "values": {"log_moment_slope_with_log_volume": 1.02, "hydrostatic_bulk_modulus_GPa": 51.4}, "ground_state": {"method": "r²SCAN", "program": "dft", "energy_above_hull_meV_per_atom": 3, "magnetic_order": "antiferromagnetic"}, "notes_on_the_results": {"notes": ["With 2% less and more volume (steps of 0.02 in ln V), and the shape and atoms relaxed, in the same magnetic order, the pressure changes by +1.26 and −0.80 GPa, which is a bulk modulus of 51.4 GPa. Each 1% of volume changes a by 0.08% and c by 0.85%.", "The integral of the spin density's size, which is 0.55 μB per atom, changes by −2.22% when squeezed and by +1.88% when stretched, so d ln m/d ln V is 1.02.", "Its elastic constants give a hydrostatic bulk modulus of 54.5 GPa instead, so the modulus and any slopes are rough."]}, "run_times": {"this_property": ["r²SCAN relaxation in a fixed cell, 8 runs (10 atoms, 640 k-points, spin-polarised): from 45 s (2 steps) to 77 s (3 steps) on 16 vCPUs (Intel Xeon), summing to 8.4 min."]}}